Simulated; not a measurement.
{"formula": "LiAcNbN3", "space_group": "C2/c", "property": "effective masses", "method": {"name": "r²SCAN without spin–orbit coupling or phonons, as the bare bands' conductivity masses, averaged over each edge's carriers at 300 K", "program": "The DFT code and BoltzTraP2 26.3.1", "known_error": "In our tests against HSE06 with spin–orbit coupling, r²SCAN's mean masses were 8% off for the electrons of 12 semiconductors and 13% off for the holes of nine, which were mostly too light."}, "notes": ["A carrier's mass is the harmonic mean over directions.", "The distance to the next band is the least at one k-point, among the states within 0.1 eV of the edge.", "Coordinates of k are in the reciprocal axes of the conventional cell.", "The remaining notes are on the crystal's structure and ground state.", "The gap in r²SCAN is typically 20 to 30% too narrow, by our tests."], "values": {"electron_mass_mₑ": 0.52, "electron_masses_by_direction_mₑ": {"at 9° from [101]": 0.32, "at 9° from [10−1]": 0.68, "along b": 0.87}, "electron_density_of_states_mass_mₑ": 0.57, "effective_density_of_conduction_states_at_300_K_per_cm3": 1.1e+19, "conduction_bottom_at": "zone-boundary point k = (0, 1, 0)", "distance_to_the_next_conduction_band_eV": 0.92, "hole_mass_mₑ": 1.1, "hole_masses_by_direction_mₑ": {"at 7° from [10−1]": 0.71, "at 6° from [101]": 1.4, "along b": 1.8}, "hole_density_of_states_mass_mₑ": 1.2, "effective_density_of_valence_states_at_300_K_per_cm3": 3.2e+19, "valence_top_at": "Γ", "distance_to_the_next_valence_band_eV": 0.42}, "structure": {"cell": {"a": 5.565, "b": 11.015, "c": 5.58, "beta": 101.43}, "sites": [["Li", "4e", 0, 0.063, 0.25], ["Ac", "4e", 0, 0.7644, 0.25], ["Nb", "4e", 0, 0.4502, 0.25], ["N", "4e", 0, 0.2704, 0.25], ["N", "8f", 0.2294, 0.4504, 0.9877]], "relaxed_in": "r²SCAN", "starting_structure": "a calculated one from the Alexandria database"}, "ground_state": {"method": "r²SCAN", "program": "dft", "energy_above_hull_meV_per_atom": 9, "magnetic_order": "none"}, "run_times": {"this_property": ["r²SCAN single point with band energies (12 atoms, 60 k-points, bands at 94 k-points): 39 s on 4 vCPUs (Intel Xeon).", "r²SCAN single point with band energies, 4 runs (12 atoms, 60 k-points): from 16 s (bands at 302 k-points) to 21 s (bands at 320 k-points) on 16 vCPUs (Intel Xeon), summing to 73 s.", "BoltzTraP2, band interpolation and Boltzmann transport (12 atoms, 3 bands, 612 irreducible k-points): 6 s on 4 vCPUs (AMD EPYC).", "Together these used 22 vCPU-minutes."]}}